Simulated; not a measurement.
{"formula": "ScOF", "space_group": "Pmmn", "property": "spin–orbit splittings at the band edges", "method": {"name": "r²SCAN with spin–orbit coupling", "program": "dft", "known_error": "In our tests on 11 semiconductors with no atom heavier than tellurium, r²SCAN's split-off energies were typically 5% under the measured ones (in Carrier and Wei, arXiv:cond-mat/0403409), while its gaps are usually too narrow, and its spin splittings have had only one test against measurement (Sakano et al., arXiv:1205.3005)."}, "notes": ["The bands, and so the gap, were made self-consistent with spin–orbit coupling, with no atom moved.", "The crystal has an inversion, which with time reversal keeps every level twofold, so no band's spins are split.", "Coordinates of k are in the reciprocal axes of the conventional cell.", "The remaining notes are on the crystal's structure and ground state.", "The gap in r²SCAN+rVV10 is typically 20 to 30% too narrow, by our tests."], "caution": "The crystal's structure or ground state is in some doubt; see the notes after the results.", "structure": {"origin_choice": 2, "cell": {"a": 3.333, "b": 3.858, "c": 5.356}, "sites": [["Sc", "2a", 0.25, 0.25, 0.191], ["O", "2b", 0.25, 0.75, 0.0605], ["F", "2b", 0.25, 0.75, 0.5701]], "relaxed_in": "r²SCAN+rVV10", "starting_structure": "a calculated one from the Open Quantum Materials Database"}, "values": {"r²SCAN_gap_without_the_coupling_eV": 5.1, "r²SCAN_gap_with_the_coupling_eV": 5.1, "valence_top_at": "zone-boundary point k = (0, 0, 0.5)", "conduction_bottom_at": "zone-boundary point k = (0, 0.5, 0)", "valence_spin_splitting_meV": 0, "valence_spin_splitting_coefficient_α_eV_Å": 0, "conduction_spin_splitting_meV": 0, "conduction_spin_splitting_coefficient_α_eV_Å": 0}, "ground_state": {"method": "r²SCAN+rVV10", "program": "dft", "energy_above_hull_meV_per_atom": 63, "magnetic_order": "none"}, "notes_on_the_results": {"notes": ["Without the coupling, neither edge is a threefold level that lies clear of the other bands, so no split-off energy is given.", "The remaining notes are on the crystal's structure and ground state.", "The crystal lies 63 meV per atom above another structure of this formula, one from the Materials Project in space group P2_1/c."]}, "run_times": {"this_property": ["r²SCAN single point, 2 runs (6 atoms): 4 s (120 k-points) and 6 s (560 k-points) on 4 vCPUs (AMD EPYC).", "r²SCAN single point with band energies, 2 runs (6 atoms, 120 k-points): 4 s (bands at 18 k-points) and 6 s (bands at 166 k-points) on 4 vCPUs (AMD EPYC).", "r²SCAN+SOC single point with band energies (6 atoms, 120 k-points, with a search for the band edges over many further k-points): 6 s on 16 vCPUs (AMD EPYC).", "Together these used 2.9 vCPU-minutes."]}}